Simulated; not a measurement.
{"series": "In on the Hf site of amorphous HfO₂ in a stack of amorphous HfO₂ on amorphous InGaZn₄O₇, by its depth at interface 1, amorphous InGaZn₄O₇ under amorphous HfO₂", "what_changes": "its depth, and with it the local bonds and strain, and the potential of any built-in field, which in a glass is an accident of this small cell", "about": "These values are gathered from the members' own records, and the series may have further members that aren't given here. A pair of members is compared in the methods that have both. The methods disagree on it if two put it in opposite orders, each by more than any stated margin, and it's otherwise too close to tell if one is within that margin. Signs are counted likewise. A percentage is null where the mean size is within the margin. Agreement between methods doesn't show that they're right.", "quantities": [{"quantity": "the level +1/0, in eV over the valence edge of amorphous InGaZn₄O₇", "methods_and_checks": ["Plane-wave PAW DFT, with waves that fade out about a cutoff of 510 eV and end at 561, the one k-point (¼, ¼, ¼) and 0.01 eV of Gaussian smearing. The meta-GGA r²SCAN and the screened hybrid HSE06 each relaxed all the atoms, at a fixed lattice. Each cell is a periodic stack of 200 to 350 atoms or so, and a charge's images are corrected for in a model of layered dielectrics. Each charge has the lowest form that a search found near that site with the charge kept at the defect. Where a level lies outside the stack's gap, one of its charges is only metastable, and may lie several eV over a form that gives its carrier to the bands. A layer's band edges are calculated apart, in the same functional on a k-mesh, and lined up by the potential at its inner atoms. They are the bulk material's, and lack a thin layer's confinement, though a monolayer's are those of the lone sheet. A crystal's have r²SCAN's shift from spin–orbit coupling, which nothing else has, and a glass's lie in the tails of its bands. Against 10 measured levels of dangling bonds at Si and SiC under SiO₂, HSE06 was 0.58 eV off on average (28% of the gap). That failed our check, as it did no better between like cases than predicting no change. On Si its +1/0 levels were on average 0.31 eV too low (28%), and its 0/−1 levels 0.13 eV too high (12%). On SiC those of a C adatom over a second-layer C, which may not be the measured centre, were 2.01 eV too high (62%). Against 46 measured levels of main-group defects in bulk crystals, placed in the middle of such stacks' channels, HSE06 gave a value for 43, and was 0.13 eV off on average (7% of the gap). That missed our marks, but beat predicting no change between like cases. Against 24 measured levels of transition metals placed likewise, HSE06 was 0.18 eV off on average (13% of the gap). That passed our check. Against 9 measured levels in insulators, which are less surely assigned, HSE06 gave a value for 7, and was 0.54 eV off on average (8% of the insulator's calculated gap), mostly too low. That missed our marks, but beat predicting no change between like cases. Against 36 measured valence offsets at insulators, HSE06 was 0.73 eV off on average (36% of their size), mostly too low. That missed our marks, but beat predicting no change between like cases. HSE06's isotropic hyperfine couplings were a median of 22% from 9 measured ones. That missed our marks, but beat predicting no change between like cases."], "members": [{"member": "0.7 Å into the amorphous HfO₂ from interface 1, amorphous InGaZn₄O₇ under amorphous HfO₂ (at Hf175, which was bonded to five O)", "note": "In HSE06 these two charges are never the lowest together. In HSE06's charge +1 the stack's own anions have bonded to each other (O131–O210), which takes two holes. A level that makes such a bond may be the stack's own, and the search reaches it beside only some defects.", "HSE06": 1.64, "HISS": 2.17, "TASK": 0.49, "r²SCAN": 0.53}, {"member": "2.6 Å into the amorphous HfO₂ from interface 1, amorphous InGaZn₄O₇ under amorphous HfO₂ (at Hf182, which was bonded to seven O)", "note": "In HSE06 these two charges are never the lowest together. In HSE06 these atoms have left their sites in the clean stack, by up to 1.6 Å: in charge −1, O210. The energies and levels of such a charge include that rearrangement. In HSE06's charge +1 the stack's own anions have bonded to each other (O213–O258), which takes two holes. A level that makes such a bond may be the stack's own, and the search reaches it beside only some defects.", "HSE06": 1.7, "HISS": 2.14, "TASK": 0.58, "r²SCAN": 0.65}], "agreement": {"margin": 0.05, "HISS against HSE06": {"on_each_member's_sign": {"agree": 2, "disagree": 0}, "on_each_pair's_order": {"agree": 0, "disagree": 0, "too_close_to_tell": 1}, "mean_difference": 0.485, "mean_absolute_difference_as_percent_of_the_mean_size": 29.0, "mean_absolute_difference_in_changes_between_members_as_percent_of_their_mean_size": 150.0}, "TASK against HSE06": {"on_each_member's_sign": {"agree": 2, "disagree": 0}, "on_each_pair's_order": {"agree": 1, "disagree": 0}, "mean_difference": -1.14, "mean_absolute_difference_as_percent_of_the_mean_size": 68.0, "mean_absolute_difference_in_changes_between_members_as_percent_of_their_mean_size": 50.0}, "r²SCAN against HSE06": {"on_each_member's_sign": {"agree": 2, "disagree": 0}, "on_each_pair's_order": {"agree": 1, "disagree": 0}, "mean_difference": -1.08, "mean_absolute_difference_as_percent_of_the_mean_size": 64.7, "mean_absolute_difference_in_changes_between_members_as_percent_of_their_mean_size": 100.0}}}, {"quantity": "the level +1/−1, in eV over the valence edge of amorphous InGaZn₄O₇", "methods_and_checks": ["Plane-wave PAW DFT, with waves that fade out about a cutoff of 510 eV and end at 561, the one k-point (¼, ¼, ¼) and 0.01 eV of Gaussian smearing. The meta-GGA r²SCAN and the screened hybrid HSE06 each relaxed all the atoms, at a fixed lattice. Each cell is a periodic stack of 200 to 350 atoms or so, and a charge's images are corrected for in a model of layered dielectrics. Each charge has the lowest form that a search found near that site with the charge kept at the defect. Where a level lies outside the stack's gap, one of its charges is only metastable, and may lie several eV over a form that gives its carrier to the bands. A layer's band edges are calculated apart, in the same functional on a k-mesh, and lined up by the potential at its inner atoms. They are the bulk material's, and lack a thin layer's confinement, though a monolayer's are those of the lone sheet. A crystal's have r²SCAN's shift from spin–orbit coupling, which nothing else has, and a glass's lie in the tails of its bands. Against 10 measured levels of dangling bonds at Si and SiC under SiO₂, HSE06 was 0.58 eV off on average (28% of the gap). That failed our check, as it did no better between like cases than predicting no change. On Si its +1/0 levels were on average 0.31 eV too low (28%), and its 0/−1 levels 0.13 eV too high (12%). On SiC those of a C adatom over a second-layer C, which may not be the measured centre, were 2.01 eV too high (62%). Against 46 measured levels of main-group defects in bulk crystals, placed in the middle of such stacks' channels, HSE06 gave a value for 43, and was 0.13 eV off on average (7% of the gap). That missed our marks, but beat predicting no change between like cases. Against 24 measured levels of transition metals placed likewise, HSE06 was 0.18 eV off on average (13% of the gap). That passed our check. Against 9 measured levels in insulators, which are less surely assigned, HSE06 gave a value for 7, and was 0.54 eV off on average (8% of the insulator's calculated gap), mostly too low. That missed our marks, but beat predicting no change between like cases. Against 36 measured valence offsets at insulators, HSE06 was 0.73 eV off on average (36% of their size), mostly too low. That missed our marks, but beat predicting no change between like cases. HSE06's isotropic hyperfine couplings were a median of 22% from 9 measured ones. That missed our marks, but beat predicting no change between like cases."], "members": [{"member": "0.7 Å into the amorphous HfO₂ from interface 1, amorphous InGaZn₄O₇ under amorphous HfO₂ (at Hf175, which was bonded to five O)", "note": "In HSE06's charge +1 the stack's own anions have bonded to each other (O131–O210), which takes two holes. A level that makes such a bond may be the stack's own, and the search reaches it beside only some defects.", "HSE06": 1.54, "HISS": 2.06, "TASK": 0.5, "r²SCAN": 0.59}, {"member": "2.6 Å into the amorphous HfO₂ from interface 1, amorphous InGaZn₄O₇ under amorphous HfO₂ (at Hf182, which was bonded to seven O)", "note": "In HSE06 these atoms have left their sites in the clean stack, by up to 1.6 Å: in charge −1, O210. The energies and levels of such a charge include that rearrangement. In HSE06's charge +1 the stack's own anions have bonded to each other (O213–O258), which takes two holes. A level that makes such a bond may be the stack's own, and the search reaches it beside only some defects.", "HSE06": 1.5, "HISS": 1.98, "TASK": 0.49, "r²SCAN": 0.58}], "agreement": {"margin": 0.05, "HISS against HSE06": {"on_each_member's_sign": {"agree": 2, "disagree": 0}, "on_each_pair's_order": {"agree": 0, "disagree": 0, "too_close_to_tell": 1}, "mean_difference": 0.5, "mean_absolute_difference_as_percent_of_the_mean_size": 32.9, "mean_absolute_difference_in_changes_between_members_as_percent_of_their_mean_size": null}, "TASK against HSE06": {"on_each_member's_sign": {"agree": 2, "disagree": 0}, "on_each_pair's_order": {"agree": 0, "disagree": 0, "too_close_to_tell": 1}, "mean_difference": -1.02, "mean_absolute_difference_as_percent_of_the_mean_size": 67.4, "mean_absolute_difference_in_changes_between_members_as_percent_of_their_mean_size": null}, "r²SCAN against HSE06": {"on_each_member's_sign": {"agree": 2, "disagree": 0}, "on_each_pair's_order": {"agree": 0, "disagree": 0, "too_close_to_tell": 1}, "mean_difference": -0.935, "mean_absolute_difference_as_percent_of_the_mean_size": 61.5, "mean_absolute_difference_in_changes_between_members_as_percent_of_their_mean_size": null}}}, {"quantity": "the level 0/−1, in eV over the valence edge of amorphous InGaZn₄O₇", "methods_and_checks": ["Plane-wave PAW DFT, with waves that fade out about a cutoff of 510 eV and end at 561, the one k-point (¼, ¼, ¼) and 0.01 eV of Gaussian smearing. The meta-GGA r²SCAN and the screened hybrid HSE06 each relaxed all the atoms, at a fixed lattice. Each cell is a periodic stack of 200 to 350 atoms or so, and a charge's images are corrected for in a model of layered dielectrics. Each charge has the lowest form that a search found near that site with the charge kept at the defect. Where a level lies outside the stack's gap, one of its charges is only metastable, and may lie several eV over a form that gives its carrier to the bands. A layer's band edges are calculated apart, in the same functional on a k-mesh, and lined up by the potential at its inner atoms. They are the bulk material's, and lack a thin layer's confinement, though a monolayer's are those of the lone sheet. A crystal's have r²SCAN's shift from spin–orbit coupling, which nothing else has, and a glass's lie in the tails of its bands. Against 10 measured levels of dangling bonds at Si and SiC under SiO₂, HSE06 was 0.58 eV off on average (28% of the gap). That failed our check, as it did no better between like cases than predicting no change. On Si its +1/0 levels were on average 0.31 eV too low (28%), and its 0/−1 levels 0.13 eV too high (12%). On SiC those of a C adatom over a second-layer C, which may not be the measured centre, were 2.01 eV too high (62%). Against 46 measured levels of main-group defects in bulk crystals, placed in the middle of such stacks' channels, HSE06 gave a value for 43, and was 0.13 eV off on average (7% of the gap). That missed our marks, but beat predicting no change between like cases. Against 24 measured levels of transition metals placed likewise, HSE06 was 0.18 eV off on average (13% of the gap). That passed our check. Against 9 measured levels in insulators, which are less surely assigned, HSE06 gave a value for 7, and was 0.54 eV off on average (8% of the insulator's calculated gap), mostly too low. That missed our marks, but beat predicting no change between like cases. Against 36 measured valence offsets at insulators, HSE06 was 0.73 eV off on average (36% of their size), mostly too low. That missed our marks, but beat predicting no change between like cases. HSE06's isotropic hyperfine couplings were a median of 22% from 9 measured ones. That missed our marks, but beat predicting no change between like cases."], "members": [{"member": "0.7 Å into the amorphous HfO₂ from interface 1, amorphous InGaZn₄O₇ under amorphous HfO₂ (at Hf175, which was bonded to five O)", "note": "In HSE06 these two charges are never the lowest together. In HSE06's charge +1 the stack's own anions have bonded to each other (O131–O210), which takes two holes. A level that makes such a bond may be the stack's own, and the search reaches it beside only some defects.", "HSE06": 1.44, "HISS": 1.94, "TASK": 0.51, "r²SCAN": 0.66}, {"member": "1.1 Å into the amorphous HfO₂ from interface 1, amorphous InGaZn₄O₇ under amorphous HfO₂ (at Hf169, which was bonded to seven O)", "note": "In charge −1 the atoms ended in different forms in HSE06 and r²SCAN, so part of their difference is one of structure.", "HSE06": 0.52, "HISS": 1.05, "TASK": -0.42}, {"member": "2.6 Å into the amorphous HfO₂ from interface 1, amorphous InGaZn₄O₇ under amorphous HfO₂ (at Hf182, which was bonded to seven O)", "note": "In HSE06 these two charges are never the lowest together. In HSE06 these atoms have left their sites in the clean stack, by up to 1.6 Å: in charge −1, O210. The energies and levels of such a charge include that rearrangement. In HSE06's charge +1 the stack's own anions have bonded to each other (O213–O258), which takes two holes. A level that makes such a bond may be the stack's own, and the search reaches it beside only some defects.", "HSE06": 1.3, "HISS": 1.82, "TASK": 0.4, "r²SCAN": 0.52}], "agreement": {"margin": 0.05, "HISS against HSE06": {"on_each_member's_sign": {"agree": 3, "disagree": 0}, "on_each_pair's_order": {"agree": 3, "disagree": 0}, "mean_difference": 0.517, "mean_absolute_difference_as_percent_of_the_mean_size": 47.5, "mean_absolute_difference_in_changes_between_members_as_percent_of_their_mean_size": 3.3}, "TASK against HSE06": {"on_each_member's_sign": {"agree": 2, "disagree": 1}, "on_each_pair's_order": {"agree": 3, "disagree": 0}, "mean_difference": -0.923, "mean_absolute_difference_as_percent_of_the_mean_size": 85.0, "mean_absolute_difference_in_changes_between_members_as_percent_of_their_mean_size": 4.3}, "r²SCAN against HSE06": {"on_each_member's_sign": {"agree": 2, "disagree": 0}, "on_each_pair's_order": {"agree": 1, "disagree": 0}, "mean_difference": -0.78, "mean_absolute_difference_as_percent_of_the_mean_size": 56.9, "mean_absolute_difference_in_changes_between_members_as_percent_of_their_mean_size": 0.0}}}, {"quantity": "the formation energy of charge +1, in eV, with atoms exchanged with their elements and the Fermi level at the valence edge of amorphous InGaZn₄O₇", "methods_and_checks": ["Plane-wave PAW DFT, with waves that fade out about a cutoff of 510 eV and end at 561, the one k-point (¼, ¼, ¼) and 0.01 eV of Gaussian smearing. The meta-GGA r²SCAN and the screened hybrid HSE06 each relaxed all the atoms, at a fixed lattice. Each cell is a periodic stack of 200 to 350 atoms or so, and a charge's images are corrected for in a model of layered dielectrics. Each charge has the lowest form that a search found near that site with the charge kept at the defect. Where a level lies outside the stack's gap, one of its charges is only metastable, and may lie several eV over a form that gives its carrier to the bands. A layer's band edges are calculated apart, in the same functional on a k-mesh, and lined up by the potential at its inner atoms. They are the bulk material's, and lack a thin layer's confinement, though a monolayer's are those of the lone sheet. A crystal's have r²SCAN's shift from spin–orbit coupling, which nothing else has, and a glass's lie in the tails of its bands. Against 10 measured levels of dangling bonds at Si and SiC under SiO₂, HSE06 was 0.58 eV off on average (28% of the gap). That failed our check, as it did no better between like cases than predicting no change. On Si its +1/0 levels were on average 0.31 eV too low (28%), and its 0/−1 levels 0.13 eV too high (12%). On SiC those of a C adatom over a second-layer C, which may not be the measured centre, were 2.01 eV too high (62%). Against 46 measured levels of main-group defects in bulk crystals, placed in the middle of such stacks' channels, HSE06 gave a value for 43, and was 0.13 eV off on average (7% of the gap). That missed our marks, but beat predicting no change between like cases. Against 24 measured levels of transition metals placed likewise, HSE06 was 0.18 eV off on average (13% of the gap). That passed our check. Against 9 measured levels in insulators, which are less surely assigned, HSE06 gave a value for 7, and was 0.54 eV off on average (8% of the insulator's calculated gap), mostly too low. That missed our marks, but beat predicting no change between like cases. Against 36 measured valence offsets at insulators, HSE06 was 0.73 eV off on average (36% of their size), mostly too low. That missed our marks, but beat predicting no change between like cases. HSE06's isotropic hyperfine couplings were a median of 22% from 9 measured ones. That missed our marks, but beat predicting no change between like cases."], "members": [{"member": "0.7 Å into the amorphous HfO₂ from interface 1, amorphous InGaZn₄O₇ under amorphous HfO₂ (at Hf175, which was bonded to five O)", "note": "In HSE06's charge +1 the stack's own anions have bonded to each other (O131–O210), which takes two holes. A level that makes such a bond may be the stack's own, and the search reaches it beside only some defects.", "HSE06": 5.6, "HISS": 5.3, "r²SCAN": 6.48}, {"member": "2.6 Å into the amorphous HfO₂ from interface 1, amorphous InGaZn₄O₇ under amorphous HfO₂ (at Hf182, which was bonded to seven O)", "note": "In HSE06 these atoms have left their sites in the clean stack, by up to 1.6 Å: in charge −1, O210. The energies and levels of such a charge include that rearrangement. In HSE06's charge +1 the stack's own anions have bonded to each other (O213–O258), which takes two holes. A level that makes such a bond may be the stack's own, and the search reaches it beside only some defects.", "HSE06": 6.08, "HISS": 5.88, "r²SCAN": 6.88}], "agreement": {"margin": 0.05, "all methods": {"on_each_member's_sign": {"agree": 2, "disagree": 0}, "on_each_pair's_order": {"agree": 1, "disagree": 0}}, "HISS against HSE06": {"on_each_member's_sign": {"agree": 2, "disagree": 0}, "on_each_pair's_order": {"agree": 1, "disagree": 0}, "mean_difference": -0.25, "mean_absolute_difference_as_percent_of_the_mean_size": 4.3, "mean_absolute_difference_in_changes_between_members_as_percent_of_their_mean_size": 20.8}, "r²SCAN against HSE06": {"on_each_member's_sign": {"agree": 2, "disagree": 0}, "on_each_pair's_order": {"agree": 1, "disagree": 0}, "mean_difference": 0.84, "mean_absolute_difference_as_percent_of_the_mean_size": 14.4, "mean_absolute_difference_in_changes_between_members_as_percent_of_their_mean_size": 16.7}}}, {"quantity": "the formation energy of charge 0, in eV, with atoms exchanged with their elements", "methods_and_checks": ["Plane-wave PAW DFT, with waves that fade out about a cutoff of 510 eV and end at 561, the one k-point (¼, ¼, ¼) and 0.01 eV of Gaussian smearing. The meta-GGA r²SCAN and the screened hybrid HSE06 each relaxed all the atoms, at a fixed lattice. Each cell is a periodic stack of 200 to 350 atoms or so, and a charge's images are corrected for in a model of layered dielectrics. Each charge has the lowest form that a search found near that site with the charge kept at the defect. Where a level lies outside the stack's gap, one of its charges is only metastable, and may lie several eV over a form that gives its carrier to the bands. A layer's band edges are calculated apart, in the same functional on a k-mesh, and lined up by the potential at its inner atoms. They are the bulk material's, and lack a thin layer's confinement, though a monolayer's are those of the lone sheet. A crystal's have r²SCAN's shift from spin–orbit coupling, which nothing else has, and a glass's lie in the tails of its bands. Against 10 measured levels of dangling bonds at Si and SiC under SiO₂, HSE06 was 0.58 eV off on average (28% of the gap). That failed our check, as it did no better between like cases than predicting no change. On Si its +1/0 levels were on average 0.31 eV too low (28%), and its 0/−1 levels 0.13 eV too high (12%). On SiC those of a C adatom over a second-layer C, which may not be the measured centre, were 2.01 eV too high (62%). Against 46 measured levels of main-group defects in bulk crystals, placed in the middle of such stacks' channels, HSE06 gave a value for 43, and was 0.13 eV off on average (7% of the gap). That missed our marks, but beat predicting no change between like cases. Against 24 measured levels of transition metals placed likewise, HSE06 was 0.18 eV off on average (13% of the gap). That passed our check. Against 9 measured levels in insulators, which are less surely assigned, HSE06 gave a value for 7, and was 0.54 eV off on average (8% of the insulator's calculated gap), mostly too low. That missed our marks, but beat predicting no change between like cases. Against 36 measured valence offsets at insulators, HSE06 was 0.73 eV off on average (36% of their size), mostly too low. That missed our marks, but beat predicting no change between like cases. HSE06's isotropic hyperfine couplings were a median of 22% from 9 measured ones. That missed our marks, but beat predicting no change between like cases."], "members": [{"member": "0.7 Å into the amorphous HfO₂ from interface 1, amorphous InGaZn₄O₇ under amorphous HfO₂ (at Hf175, which was bonded to five O)", "note": "In HSE06's charge +1 the stack's own anions have bonded to each other (O131–O210), which takes two holes. A level that makes such a bond may be the stack's own, and the search reaches it beside only some defects.", "HSE06": 7.23, "HISS": 7.48, "r²SCAN": 7.01}, {"member": "1.1 Å into the amorphous HfO₂ from interface 1, amorphous InGaZn₄O₇ under amorphous HfO₂ (at Hf169, which was bonded to seven O)", "note": "In charge −1 the atoms ended in different forms in HSE06 and r²SCAN, so part of their difference is one of structure.", "HSE06": 8.29, "HISS": 8.51}, {"member": "2.6 Å into the amorphous HfO₂ from interface 1, amorphous InGaZn₄O₇ under amorphous HfO₂ (at Hf182, which was bonded to seven O)", "note": "In HSE06 these atoms have left their sites in the clean stack, by up to 1.6 Å: in charge −1, O210. The energies and levels of such a charge include that rearrangement. In HSE06's charge +1 the stack's own anions have bonded to each other (O213–O258), which takes two holes. A level that makes such a bond may be the stack's own, and the search reaches it beside only some defects.", "HSE06": 7.78, "HISS": 8.02, "r²SCAN": 7.53}], "agreement": {"margin": 0.05, "all methods": {"on_each_member's_sign": {"agree": 3, "disagree": 0}, "on_each_pair's_order": {"agree": 3, "disagree": 0}}, "HISS against HSE06": {"on_each_member's_sign": {"agree": 3, "disagree": 0}, "on_each_pair's_order": {"agree": 3, "disagree": 0}, "mean_difference": 0.237, "mean_absolute_difference_as_percent_of_the_mean_size": 3.0, "mean_absolute_difference_in_changes_between_members_as_percent_of_their_mean_size": 2.8}, "r²SCAN against HSE06": {"on_each_member's_sign": {"agree": 2, "disagree": 0}, "on_each_pair's_order": {"agree": 1, "disagree": 0}, "mean_difference": -0.235, "mean_absolute_difference_as_percent_of_the_mean_size": 3.1, "mean_absolute_difference_in_changes_between_members_as_percent_of_their_mean_size": 5.5}}}, {"quantity": "the formation energy of charge −1, in eV, with atoms exchanged with their elements and the Fermi level at the valence edge of amorphous InGaZn₄O₇", "methods_and_checks": ["Plane-wave PAW DFT, with waves that fade out about a cutoff of 510 eV and end at 561, the one k-point (¼, ¼, ¼) and 0.01 eV of Gaussian smearing. The meta-GGA r²SCAN and the screened hybrid HSE06 each relaxed all the atoms, at a fixed lattice. Each cell is a periodic stack of 200 to 350 atoms or so, and a charge's images are corrected for in a model of layered dielectrics. Each charge has the lowest form that a search found near that site with the charge kept at the defect. Where a level lies outside the stack's gap, one of its charges is only metastable, and may lie several eV over a form that gives its carrier to the bands. A layer's band edges are calculated apart, in the same functional on a k-mesh, and lined up by the potential at its inner atoms. They are the bulk material's, and lack a thin layer's confinement, though a monolayer's are those of the lone sheet. A crystal's have r²SCAN's shift from spin–orbit coupling, which nothing else has, and a glass's lie in the tails of its bands. Against 10 measured levels of dangling bonds at Si and SiC under SiO₂, HSE06 was 0.58 eV off on average (28% of the gap). That failed our check, as it did no better between like cases than predicting no change. On Si its +1/0 levels were on average 0.31 eV too low (28%), and its 0/−1 levels 0.13 eV too high (12%). On SiC those of a C adatom over a second-layer C, which may not be the measured centre, were 2.01 eV too high (62%). Against 46 measured levels of main-group defects in bulk crystals, placed in the middle of such stacks' channels, HSE06 gave a value for 43, and was 0.13 eV off on average (7% of the gap). That missed our marks, but beat predicting no change between like cases. Against 24 measured levels of transition metals placed likewise, HSE06 was 0.18 eV off on average (13% of the gap). That passed our check. Against 9 measured levels in insulators, which are less surely assigned, HSE06 gave a value for 7, and was 0.54 eV off on average (8% of the insulator's calculated gap), mostly too low. That missed our marks, but beat predicting no change between like cases. Against 36 measured valence offsets at insulators, HSE06 was 0.73 eV off on average (36% of their size), mostly too low. That missed our marks, but beat predicting no change between like cases. HSE06's isotropic hyperfine couplings were a median of 22% from 9 measured ones. That missed our marks, but beat predicting no change between like cases."], "members": [{"member": "0.7 Å into the amorphous HfO₂ from interface 1, amorphous InGaZn₄O₇ under amorphous HfO₂ (at Hf175, which was bonded to five O)", "note": "In HSE06's charge +1 the stack's own anions have bonded to each other (O131–O210), which takes two holes. A level that makes such a bond may be the stack's own, and the search reaches it beside only some defects.", "HSE06": 8.67, "HISS": 9.41, "r²SCAN": 7.66}, {"member": "1.1 Å into the amorphous HfO₂ from interface 1, amorphous InGaZn₄O₇ under amorphous HfO₂ (at Hf169, which was bonded to seven O)", "note": "In charge −1 the atoms ended in different forms in HSE06 and r²SCAN, so part of their difference is one of structure.", "HSE06": 8.81, "HISS": 9.57, "r²SCAN": 7.81}, {"member": "2.6 Å into the amorphous HfO₂ from interface 1, amorphous InGaZn₄O₇ under amorphous HfO₂ (at Hf182, which was bonded to seven O)", "note": "In HSE06 these atoms have left their sites in the clean stack, by up to 1.6 Å: in charge −1, O210. The energies and levels of such a charge include that rearrangement. In HSE06's charge +1 the stack's own anions have bonded to each other (O213–O258), which takes two holes. A level that makes such a bond may be the stack's own, and the search reaches it beside only some defects.", "HSE06": 9.08, "HISS": 9.84, "r²SCAN": 8.05}, {"member": "5.8 Å into the amorphous HfO₂ from interface 1, amorphous InGaZn₄O₇ under amorphous HfO₂ (at Hf159, which was bonded to seven O)", "HSE06": 8.65, "HISS": 9.5, "r²SCAN": 7.56}], "agreement": {"margin": 0.05, "all methods": {"on_each_member's_sign": {"agree": 4, "disagree": 0}, "on_each_pair's_order": {"agree": 5, "disagree": 1}}, "HISS against HSE06": {"on_each_member's_sign": {"agree": 4, "disagree": 0}, "on_each_pair's_order": {"agree": 5, "disagree": 0, "too_close_to_tell": 1}, "mean_difference": 0.777, "mean_absolute_difference_as_percent_of_the_mean_size": 8.8, "mean_absolute_difference_in_changes_between_members_as_percent_of_their_mean_size": 23.1}, "r²SCAN against HSE06": {"on_each_member's_sign": {"agree": 4, "disagree": 0}, "on_each_pair's_order": {"agree": 5, "disagree": 0, "too_close_to_tell": 1}, "mean_difference": -1.03, "mean_absolute_difference_as_percent_of_the_mean_size": 11.7, "mean_absolute_difference_in_changes_between_members_as_percent_of_their_mean_size": 20.3}}}]}